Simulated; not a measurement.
{"formula": "Ba3Pd4Sb4", "space_group": "C2/m", "property": "Mössbauer parameters", "of": {"nucleus": "121Sb"}, "method": {"name": "r²SCAN+rVV10", "program": "dft", "known_error": "In our tests its isomer shifts missed 16 measured ones by 0.5 mm/s on average, and its quadrupole couplings missed 83 measured ones of various elements, three of them Sb's, by 10% in the median."}, "notes": ["The parameters are for atoms at rest. Velocities are for the γ ray of 37.13 keV. The coupling is eQVzz, for the ground level's tabulated quadrupole moment Q of −543 mb (Stone, IAEA, INDC(NDS)-0833, 2021). A site's number counts its element's sites in the structure's order.", "The isomer shift is against InSb, from the density at the nucleus by a straight line that is fitted to the measured shifts of 16 sites. In our tests that line put InSb itself at +0.47 mm/s, and not at zero. How well it ranks similar crystals hasn't been tested.", "Spin–orbit coupling is left out, which can move the gradients at and beside Sb. In our tests it moved some heavy elements' by next to nothing, and Bi's in Bi₂Se₃ by over half."], "structure": {"cell": {"a": 26.788, "b": 4.687, "c": 4.813, "beta": 99.66}, "sites": [["Ba", "2a", 0, 0, 0], ["Ba", "4i", 0.3489, 0, 0.8584], ["Pd", "4i", 0.1012, 0, 0.5903], ["Pd", "4i", 0.2489, 0, 0.2101], ["Sb", "4i", 0.2017, 0, 0.6744], ["Sb", "4i", 0.445, 0, 0.4485]], "relaxed_in": "r²SCAN+rVV10", "starting_structure": "a calculated one from the Alexandria database"}, "values": {"sites": {"Sb1": {"isomer_shift_mm_per_s": 1.19, "quadrupole_coupling_mm_per_s": 2.21, "Vzz_1e21_V_per_m2": -5.05, "asymmetry": 0.27, "Vzz_axis": "towards a neighbouring Pd"}, "Sb2": {"isomer_shift_mm_per_s": 0.81, "quadrupole_coupling_mm_per_s": -13.85, "Vzz_1e21_V_per_m2": 31.6, "asymmetry": 0.4, "Vzz_axis": "towards a neighbouring Sb"}}, "mean_isomer_shift_mm_per_s": 1.0}, "ground_state": {"method": "r²SCAN+rVV10", "program": "dft", "energy_above_hull_meV_per_atom": 0, "magnetic_order": "none"}, "notes_on_the_results": {"notes": ["By Löwdin's projections, Sb1's valence shell holds 1.53 s and 3.52 p electrons, of which the p orbital along the axis of Vzz holds 1.20 electrons, and the two across it 1.16 each on average; Sb2's valence shell holds 1.53 s and 3.62 p electrons, of which the p orbital along the axis of Vzz holds 0.97 electrons, and the two across it 1.32 each on average. These counts move charge from anions to cations, so they compare only between sites with like neighbours, and to about 0.03 electron. In our tests such counts followed large changes of a gradient, but not always those of about 10%. In a few test crystals an s electron was worth about −19 mm/s of shift, and a p electron +1."]}, "run_times": {"this_property": ["r²SCAN+rVV10 single point with electric field gradients, 2 runs (11 atoms): 17 s (288 k-points) and 31 s (675 k-points) on 16 vCPUs (AMD EPYC).", "r²SCAN+rVV10 single point (11 atoms, 288 k-points): 27 s on 16 vCPUs (AMD EPYC).", "Together these used 20 vCPU-minutes."]}}